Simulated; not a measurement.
{"formula": "BaSb2", "space_group": "P2_1/m", "property": "electric field gradients and quadrupole couplings", "method": {"name": "r²SCAN+rVV10", "program": "dft", "known_error": "In our tests on 74 crystals, 83 quadrupole couplings of various elements lay typically 10% from the measured ones, and within 25% four times in five, though small ones can be far off."}, "notes": ["The gradients are for atoms at rest. Vzz is the tensor's principal value of largest size. A coupling is the size of eQVzz/h, for the isotope's tabulated quadrupole moment Q (Stone, IAEA, INDC(NDS)-0833, 2021). A site's number counts its element's sites in the structure's order.", "Spin–orbit coupling is left out, which can move the gradients at and beside Sb. In our tests it moved some heavy elements' by next to nothing, and Bi's in Bi₂Se₃ by over half."], "caution": "Some of these results are doubtful; see the notes after them.", "structure": {"cell": {"a": 11.649, "b": 4.386, "c": 12.634, "beta": 100.28}, "sites": [["Ba", "2e", 0.0537, 0.25, 0.2675], ["Ba", "2e", 0.3838, 0.25, 0.5978], ["Ba", "2e", 0.7178, 0.25, 0.9358], ["Sb", "2e", 0.0532, 0.25, 0.9497], ["Sb", "2e", 0.071, 0.25, 0.5501], ["Sb", "2e", 0.4033, 0.25, 0.8796], ["Sb", "2e", 0.3911, 0.25, 0.2799], ["Sb", "2e", 0.7165, 0.25, 0.6207], ["Sb", "2e", 0.7398, 0.25, 0.219]], "relaxed_in": "r²SCAN+rVV10", "starting_structure": "a measured one from the Crystallography Open Database"}, "values": {"sites": {"Ba1": {"Vzz_1e21_V_per_m2": 3.34, "asymmetry": 0.24, "isotope": "137Ba", "quadrupole_coupling_size_MHz": 19.1, "highest_NQR_line_MHz": 9.64}, "Ba2": {"Vzz_1e21_V_per_m2": 3.28, "asymmetry": 0.45, "isotope": "137Ba", "quadrupole_coupling_size_MHz": 18.7, "highest_NQR_line_MHz": 9.67}, "Ba3": {"Vzz_1e21_V_per_m2": 3.58, "asymmetry": 0.29, "isotope": "137Ba", "quadrupole_coupling_size_MHz": 20.4, "highest_NQR_line_MHz": 10.4}, "Sb1": {"Vzz_1e21_V_per_m2": -45.5, "asymmetry": 0.14, "Vzz_axis": "at 90° to its shortest bond (to Sb)", "isotope": "121Sb", "quadrupole_coupling_size_MHz": 597, "highest_NQR_line_MHz": 179}, "Sb2": {"Vzz_1e21_V_per_m2": -42.0, "asymmetry": 0.4, "Vzz_axis": "at 90° to its shortest bond (to Sb)", "isotope": "121Sb", "quadrupole_coupling_size_MHz": 551, "highest_NQR_line_MHz": 161}, "Sb3": {"Vzz_1e21_V_per_m2": -40.2, "asymmetry": 0.43, "Vzz_axis": "at 89° to its shortest bond (to Sb)", "isotope": "121Sb", "quadrupole_coupling_size_MHz": 528, "highest_NQR_line_MHz": 153}, "Sb4": {"Vzz_1e21_V_per_m2": -46.9, "asymmetry": 0.11, "Vzz_axis": "at 90° to its shortest bond (to Sb)", "isotope": "121Sb", "quadrupole_coupling_size_MHz": 616, "highest_NQR_line_MHz": 184}, "Sb5": {"Vzz_1e21_V_per_m2": -44.0, "asymmetry": 0.16, "Vzz_axis": "at 90° to its shortest bond (to Sb)", "isotope": "121Sb", "quadrupole_coupling_size_MHz": 578, "highest_NQR_line_MHz": 173}, "Sb6": {"Vzz_1e21_V_per_m2": -41.9, "asymmetry": 0.41, "Vzz_axis": "at 90° to its shortest bond (to Sb)", "isotope": "121Sb", "quadrupole_coupling_size_MHz": 550, "highest_NQR_line_MHz": 160}}}, "ground_state": {"method": "r²SCAN+rVV10", "program": "dft", "energy_above_hull_meV_per_atom": 0, "magnetic_order": "none"}, "notes_on_the_results": {"notes": ["By Löwdin's projections, Sb1's p orbital along the axis of Vzz holds 1.45 electrons, and the two across it 0.99 each on average; Sb4's p orbital along the axis of Vzz holds 1.45 electrons, and the two across it 0.98 each on average; Sb5's p orbital along the axis of Vzz holds 1.45 electrons, and the two across it 1.00 each on average. These counts move charge from anions to cations, so they compare only between sites with like neighbours, and to about 0.03 electron. In our tests such counts followed large changes of a gradient, but not always those of about 10%.", "At Ba1, Ba2 and Ba3, a coarser mesh of k-points may change the gradient by up to a quarter, or by 0.04 × 10²¹ V/m² where it is small.", "The remaining notes are on the crystal's structure and ground state.", "Learned potentials relaxed some other structures of this formula and put them higher, and DFT didn't calculate them, so one may still be lower.", "The ground state's bands, in r²SCAN+rVV10, touch or overlap only slightly, and that functional can close a real gap."]}, "run_times": {"this_property": ["r²SCAN+rVV10 single point with electric field gradients, 2 runs (18 atoms): 22 s (140 k-points) and 46 s (300 k-points) on 16 vCPUs (AMD EPYC).", "r²SCAN+rVV10 single point (18 atoms, 140 k-points): 32 s on 16 vCPUs (AMD EPYC).", "Together these used 27 vCPU-minutes."]}}